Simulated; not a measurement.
{"material": "amorphous Sn₆₁Si₂₇In₁₂ oxide", "family": "amorphous oxide semiconductors", "design": {"base": "Sn", "second": "In", "second_percent": 12, "third": "Si", "third_percent": 27, "fourth": null, "fourth_percent": 0}, "nominal_atomic_percent": {"In": 4.08, "O": 65.99, "Si": 9.18, "Sn": 20.75}, "method": "One cell of this glass, which learned potentials quenched from the melt and DFT then relaxed. One cell's values scatter about the glass's. Springs kept the hot anions from pairing. So fast a quench leaves more disorder than a real glass has, and the composition may really crystallise or unmix. VASP then calculated the cells in r²SCAN+rVV10 at one k-point, without spin. A cell counts as relaxed if no force is over 0.15 eV/Å. A learned potential proposes how the ions follow a strain or a field, and directions in which it slides are pinned. That can leave one cell's modulus a fifth too high. The moduli are Voigt's averages, an upper bound. Neighbours are counted within 1.32 times the cation's usual distance to its three nearest anions, and their means are over the cations. The mean bond length averages each kind of bond's median. The formation energy is from the elements' crystals and molecules, whose runs had their own cutoff and k-meshes, with no correction. The electrons' responses are plain r²SCAN's. The spectrum is of independent electrons on a finer mesh, with the empty bands raised by HSE06's shift. Tauc's line is fitted where α is 30,000 to 200,000 per cm, and no gap is given where it ends well below the cells' lowest transitions. The index is at 633 nm, from ε∞ in a finite field, with that spectrum's dispersion.", "check_against_measurements": {"summary": "Against measurements on dense films and bulk glasses of oxides and oxynitrides, this method's mean error, and its root-mean-square error in a change, were: density 1% low and 5% (45 cases); Young's modulus 18% low and 21% (29 cases); index 1% high and 3% (34 cases); dielectric constant κ 3% low and 37% (76 cases); Tauc gap 13% low and 23% (31 cases, and 1 with no value). Over amorphous materials of all sorts, they were 1% high and 2% for 50 bond lengths, and 1% high and 13% for 53 coordination numbers. No formation energy or thermal conductivity was compared.", "properties": {"density": {"bar": "met", "least_change_taken_as_resolved": "12%"}, "Young's modulus": {"bar": "missed, with an error in a change of 21% (23% among films), against a bar of 11% and 64% for predicting no change", "least_change_taken_as_resolved": "26%"}, "refractive index": {"bar": "missed, with an error in a change of 4.1% among films, against a bar of 3.5% and 19% for predicting no change", "least_change_taken_as_resolved": "7%"}, "dielectric constant κ": {"bar": "missed, with an error in a change of 37% (45% among films), against a bar of 15% and 90% for predicting no change", "least_change_taken_as_resolved": "57%"}, "mean bond length": {"bar": "missed, with an error in a change of 2.7% among films, against a bar of 2% and 22% for predicting no change", "least_change_taken_as_resolved": "4%"}, "mean coordination number": {"bar": "missed, with an error in a change of 13% (15% among films), against a bar of 10% and 69% for predicting no change", "least_change_taken_as_resolved": "17%"}}}, "atoms_in_the_cell": {"In": 4, "O": 64, "Si": 9, "Sn": 20}, "density_g_per_cm3": 5.304, "youngs_modulus_gpa": 92.492, "mean_coordination": 5.182, "mean_bond_length_angstrom": 1.975, "formation_energy_ev_per_atom": -2.035, "bulk_modulus_gpa": 78.421, "shear_modulus_gpa": 35.48, "failures": [], "structure_from_the_learned_potential": {"cubic_cell_side_angstrom": 10.899, "positions_angstrom": {"In": [[1.305, 4.331, 7.587], [2.503, 7.022, 10.294], [8.893, 3.834, 0.946], [7.479, 2.103, 9.558]], "O": [[4.041, 6.132, 0.419], [0.087, 4.001, 3.745], [8.024, 0.954, 7.738], [0.344, 7.377, 9.903], [7.233, 8.983, 4.954], [8.615, 1.988, 1.908], [5.246, 2.211, 2.549], [7.026, 4.355, 5.693], [4.652, 8.201, 4.519], [3.957, 9.643, 6.563], [2.339, 9.511, 4.385], [0.067, 3.189, 1.154], [3.411, 8.003, 8.602], [4.87, 6.323, 6.92], [9.789, 10.208, 3.099], [8.753, 8.373, 9.307], [6.116, 8.417, 10.457], [9.446, 9.904, 6.211], [1.121, 5.357, 0.129], [7.798, 6.241, 7.835], [4.985, 4.755, 2.406], [5.963, 5.457, 9.43], [3.607, 0.883, 4.777], [1.09, 0.969, 3.894], [9.429, 2.732, 9.991], [1.538, 2.904, 9.057], [1.54, 6.077, 2.931], [2.135, 1.237, 10.839], [10.23, 7.645, 3.379], [4.416, 3.366, 7.621], [1.18, 9.588, 7.032], [6.358, 9.549, 8.003], [7.581, 0.078, 10.521], [3.358, 8.471, 0.809], [0.289, 5.911, 6.265], [10.538, 5.14, 8.692], [3.133, 1.068, 7.748], [4.473, 3.571, 4.741], [9.774, 3.512, 6.457], [8.979, 5.809, 4.935], [9.236, 8.881, 1.068], [9.245, 5.768, 10.862], [7.278, 0.077, 2.841], [10.352, 0.253, 0.212], [0.782, 9.099, 1.435], [10.129, 10.393, 8.545], [2.696, 7.409, 6.056], [3.848, 10.417, 9.907], [2.586, 5.751, 8.281], [6.802, 1.402, 5.104], [0.166, 1.158, 6.659], [2.809, 3.175, 2.658], [6.607, 6.513, 4.154], [1.512, 9.67, 9.824], [7.76, 4.148, 3.184], [3.879, 3.522, 10.709], [5.504, 1.392, 9.475], [9.195, 1.587, 4.74], [6.724, 6.246, 0.831], [7.378, 3.471, 7.956], [6.989, 3.414, 0.271], [3.094, 0.076, 2.347], [1.823, 3.228, 5.925], [6.178, 8.525, 2.522]], "Si": [[7.521, 5.231, 4.387], [3.388, 8.741, 5.362], [10.37, 8.848, 2.355], [4.341, 3.458, 3.122], [3.424, 6.844, 7.404], [6.185, 8.091, 4.082], [10.823, 10.548, 7.022], [10.717, 5.85, 10.154], [2.5, 0.17, 3.844]], "Sn": [[5.399, 4.608, 0.418], [9.352, 5.413, 6.983], [8.247, 9.85, 7.923], [10.49, 9.224, 10.269], [5.803, 10.296, 9.754], [3.643, 2.318, 6.07], [0.207, 2.344, 4.998], [8.045, 2.409, 6.356], [1.414, 4.337, 2.026], [7.06, 2.137, 3.189], [8.655, 0.055, 1.342], [7.438, 6.839, 9.893], [0.088, 6.019, 4.276], [2.444, 10.242, 0.682], [5.933, 4.804, 7.521], [3.55, 2.135, 9.419], [2.817, 9.942, 8.144], [5.156, 7.614, 1.154], [0.329, 2.016, 10.411], [8.339, 10.566, 4.536]]}}, "structure_relaxed_by_dft": {"cubic_cell_side_angstrom": 10.877, "positions_angstrom": {"In": [[1.338, 4.334, 7.574], [2.507, 7.025, 10.265], [8.879, 3.848, 0.977], [7.456, 2.107, 9.562]], "O": [[4.029, 6.12, 0.418], [0.071, 3.999, 3.729], [7.994, 0.95, 7.716], [0.34, 7.375, 9.835], [7.199, 8.978, 4.966], [8.623, 1.979, 1.91], [5.244, 2.207, 2.536], [7.011, 4.354, 5.691], [4.616, 8.189, 4.462], [3.94, 9.617, 6.53], [2.296, 9.492, 4.368], [0.085, 3.21, 1.142], [3.422, 8.004, 8.58], [4.893, 6.333, 6.902], [9.759, 10.129, 3.105], [8.718, 8.365, 9.276], [6.09, 8.395, 10.446], [9.421, 9.859, 6.189], [1.123, 5.397, 0.163], [7.802, 6.235, 7.838], [4.965, 4.758, 2.412], [5.959, 5.441, 9.421], [3.584, 0.867, 4.773], [1.068, 0.979, 3.848], [9.399, 2.746, 9.981], [1.537, 2.904, 9.04], [1.632, 6.039, 3.005], [2.121, 1.239, 10.825], [10.197, 7.525, 3.268], [4.398, 3.366, 7.611], [1.164, 9.526, 7.02], [6.316, 9.536, 7.978], [7.56, 0.07, 10.505], [3.36, 8.463, 0.817], [0.309, 5.909, 6.272], [10.534, 5.109, 8.687], [3.111, 1.064, 7.732], [4.487, 3.549, 4.749], [9.745, 3.493, 6.445], [8.973, 5.808, 4.951], [9.212, 8.861, 1.031], [9.226, 5.777, 10.838], [7.258, 0.076, 2.834], [10.324, 0.26, 0.201], [0.78, 9.073, 1.411], [10.1, 10.383, 8.516], [2.692, 7.38, 6.034], [3.833, 10.407, 9.892], [2.621, 5.744, 8.278], [6.757, 1.422, 5.1], [0.177, 1.135, 6.618], [2.803, 3.149, 2.684], [6.598, 6.512, 4.146], [1.505, 9.664, 9.788], [7.767, 4.146, 3.191], [3.846, 3.523, 10.703], [5.485, 1.391, 9.451], [9.164, 1.575, 4.719], [6.727, 6.234, 0.851], [7.359, 3.461, 7.954], [6.969, 3.397, 0.309], [3.095, 0.074, 2.335], [1.82, 3.223, 5.903], [6.201, 8.525, 2.51]], "Si": [[7.515, 5.236, 4.391], [3.362, 8.719, 5.327], [10.341, 8.79, 2.317], [4.341, 3.449, 3.129], [3.441, 6.842, 7.386], [6.167, 8.084, 4.074], [10.798, 10.507, 6.996], [10.702, 5.851, 10.135], [2.479, 0.174, 3.821]], "Sn": [[5.382, 4.597, 0.424], [9.348, 5.392, 6.987], [8.21, 9.835, 7.9], [10.463, 9.217, 10.219], [5.783, 10.27, 9.741], [3.634, 2.303, 6.063], [0.197, 2.343, 4.979], [8.011, 2.409, 6.346], [1.444, 4.339, 2.025], [7.058, 2.145, 3.183], [8.642, 0.047, 1.34], [7.435, 6.823, 9.891], [0.117, 5.995, 4.283], [2.434, 10.222, 0.672], [5.92, 4.793, 7.513], [3.532, 2.124, 9.418], [2.803, 9.926, 8.117], [5.149, 7.588, 1.179], [0.317, 2.024, 10.388], [8.322, 10.539, 4.523]]}}, "run_times": ["melt and quench on the learned potential PET-MAD-S 1.6 (with VASP's single points, to correct its pressure), 6 runs (97 to 100 atoms): 3,490 to 7,521 s each on 16 vCPUs (AMD EPYC).", "r²SCAN+rVV10 relaxation in VASP, 6 runs (97 to 100 atoms): 577 to 3,907 s each on 16 vCPUs (AMD EPYC).", "r²SCAN response to a field in VASP, 4 runs (97 to 100 atoms): 2,029 to 3,353 s each on 16 vCPUs (AMD EPYC).", "r²SCAN response to a field in VASP (again, by damped steps, as the Born charges had missed their sum rule) (100 atoms): 5,104 s on 16 vCPUs (AMD EPYC).", "r²SCAN+rVV10 force constants in VASP, 4 runs (97 to 100 atoms): 971 to 1,333 s each on 16 vCPUs (AMD EPYC).", "r²SCAN+rVV10 elastic constants in VASP, 6 runs (97 to 100 atoms): 1,418 to 8,870 s each on 16 vCPUs (AMD EPYC, Intel Xeon).", "HSE06 levels in VASP, 4 runs (97 to 100 atoms): 270 to 392 s each on 16 vCPUs (AMD EPYC).", "r²SCAN optical spectrum in VASP, 4 runs (97 to 100 atoms): 1,117 to 2,541 s each on 16 vCPUs (AMD EPYC, Intel Xeon)."]}